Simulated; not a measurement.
{"film": "amorphous InGaZnO₄ of low density (4.75 g/cm³)", "defect": "two H in an oxygen vacancy", "series": "Pairs of H in oxygen vacancies in amorphous InGaZnO₄ of low density (4.75 g/cm³), from site to site", "method": "Plane-wave PAW DFT in our DFT code, at the one k-point (¼, ¼, ¼) and at the film's own fixed lattice. r²SCAN found the structures, with the middle of a smooth cutoff at 330 eV in the searches and then at 540 eV. HSE06, DD-PBE0 and HISS are single points at those structures, at 510 eV. DD-PBE0 has 1/ε∞ = 0.337 of exact exchange, by the film's calculated ε∞, and HISS is a double range-separated hybrid. An even number of electrons was relaxed without spin, and then tested for a lower magnetic state in r²SCAN, but in the hybrids only at saddles with a narrow gap. \"HSE06, relaxed\" is no single point, but has each structure converged again in HSE06. At each charge DFT relaxed starting structures about the site, and for a full shell that stayed there a learned potential proposed more. The lowest form at the site was taken, which needn't be the lowest in the cell. Where hops were searched, it then settled, step by step, into any lower minimum that it reaches with its electrons kept, either over less than 0.2 eV or, if that minimum is no hop away, by a way no higher than its lowest hop. Values are for the settled form unless they say otherwise. At charge 0 only forms with both H on metals were searched, and others may lie lower. At +2, which was searched less widely, the pair is H₂, or one H on metal with a hydroxyl near it. A formation energy has the Fermi level at the conduction edge, counts O from ½O₂ and H from ½H₂ at rest, and has Kumagai and Oba's correction for a charge's images. A level (q/q′) is the Fermi level at which those charges tie. Levels are counted from the same method's conduction edge in the perfect cell, with its atoms at rest, so a negative one is in the gap and a positive one in the band. That edge is at Γ, from a 2×2×2 mesh. Electrons that spread over more than a quarter of the atoms are the band's, and give no value. Atoms' shares and charges, lengths and harmonic wavenumbers are r²SCAN's. A free energy adds the ideal gas and three modes for each atom that comes or goes, and no other change in the film's vibrations or edges. To see whether the glass itself had relaxed, each full shell's form was undone, with any missing O put back in the best of up to 25 holes. A form one hop away wasn't, and may include such a gain. It's the end of one of the lowest few hops, and others may end lower. In, Ga and Zn count as bonded to O within 2.65, 2.35 and 2.5 Å, and to H within 2.45, 2.2 and 2.25. A bond to O is broken or made if it passes that by 0.15 Å on both sides. Coordinates are in Å from the O, the vacant site, the H or the middle of two H.", "film's_making": "The film is modelled by 8 cubic, periodic and stoichiometric cells of 168 atoms, with no surface and no hydrogen of their own. A learned potential cooled each from a melt, at 10 K/ps from 1,900 to 700 K, in a swollen box that it then released, which left it less dense, with wider voids. r²SCAN relaxed the cells to zero pressure, though a cube keeps a shear stress of about 1 GPa, and aged them: it put a vacancy (neutral, and +2) or a proton at each O, or a hydride beside each metal atom, relaxed, undid that and relaxed again, and kept any form that was over 0.04 eV lower with no O–O or metal–metal bond. A wider search can still find lower ones. A sputtered or ALD film isn't made so, and its structure may differ.", "known_errors": "At 34 sites r²SCAN's search was repeated with twice the effort and another seed. Of their 60 forms, 49 kept their energy within 0.05 eV. Seven came out lower, by up to 0.4 eV (about 30% of r²SCAN's gap), and four higher, by up to 0.75. Forms in five compositions were relaxed again in cells eight times as large, in r²SCAN at the lower cutoff and with no new search. Some bare vacancies then gave their electrons to the band, and fell by 0.4 to 1.5 eV (30% of r²SCAN's gap or more), so the small cell can hold forms that a film wouldn't. They were all three neutral ones whose filled level lay within 0.3 eV of the conduction edge, three of 13 from there to 0.7, and seven of nine at +1 within 0.6, but none of 13 deeper forms. With electrons kept at the defect, 39 levels moved by 0.05 eV (root mean square; 4% of that gap), and 81 formation energies by 0.06, but 20 others, in which more than five atoms move over 0.5 Å, by 0.18 (15%). At the same structures, 16 r²SCAN levels differed in VASP by 0.04 eV, and 40 formation energies by 0.07 (root mean squares; 3 and 5% of the gap). From each method's conduction edge, 29 levels lay on average 0.57 eV higher in r²SCAN than in the RPA with G₀W₀'s edge, and 0.40 higher in HSE06 (19 and 14% of G₀W₀'s gap). DD-PBE0's and HISS's differed from the RPA's by 2 and 5% of it (root mean squares), though their gaps are 17% wider.", "lab_check": "We found no measured thermodynamic level or formation energy of this defect in an amorphous film, so those and their trends with composition are unchecked. HSE06's gap of amorphous InGaZnO₄ is 21% under measured ones, and DD-PBE0's and HISS's are 8 to 9% over.", "cell": {"atoms": "In24 Ga24 Zn24 O96", "side_Å": 13.98, "film's_density_g/cm³": 4.75}, "site": "cell 8, site 99 (In2GaZn), an O that was chosen at random, apart from its cell's others, but its defect then led to a lower form of the cell, in which it needn't be a typical one", "that_O_in_the_perfect_film": {"its_metals_(and_how_many_O_each_has)": "Ga at 1.88 Å (4 O), In at 2.13 Å (6 O), In at 2.24 Å (6 O), Zn at 2.25 Å (5 O)", "Bader_charge_e": -1.31, "electron's_potential_energy_over_the_mean_at_O_eV": 0.08}, "cell's_gap_eV": {"r²SCAN": 1.48, "HSE06": 2.61, "DD-PBE0": 4.15, "HISS": 3.48, "HSE06, relaxed": 2.68}, "calculated_static_permittivity_in_the_correction": 8.0, "charges": [{"charge": "+2", "starting_structures": "31, of which 4 went to another place or bonding", "hydrogen_is": "one H on metal and a hydroxyl", "hydrogen": [{"nearest_O_Å": 2.642, "its_metals": "Ga at 1.69 Å (3 O), In at 2.12 Å (5 O)", "other_H_Å": 2.412, "Bader_charge_e": -0.5}, {"nearest_O_Å": 0.98, "next_O_Å": 2.08, "between_those_O_Å": 2.97, "nearest_O's_metals": "In at 2.22 Å (5 O), In at 2.27 Å (5 O), In at 2.33 Å (5 O)", "other_H_Å": 2.412, "Bader_charge_e": 0.6}], "from_the_chosen_site_Å": 1.48, "film's_change": {"furthest_move": "Zn by 0.62 Å", "move_over_0.5_Å": "1 Zn", "bonds_made": "1 Zn–O"}, "H's_wavenumbers_cm⁻¹": [3502, 1434, 1039, 952, 744, 668], "of_which_the_images'_correction_in_r²SCAN_eV": 0.59, "to_add_for_a_free_energy_eV": {"for its H, against 0.05 bar of H₂": {"100 °C": 0.75}, "note": "Those two gases can't be in equilibrium together. In H₂, water sets a far lower potential for O, which wasn't calculated."}}, {"charge": "+1", "starting_structures": "2, of which 1 trapped their charge elsewhere in the film and 1 gave electrons to the conduction band", "no_form": "r²SCAN found none here, and the hybrids weren't tried."}, {"charge": "0", "starting_structures": "40", "hydrogen_is": "two H on metals", "hydrogen": [{"nearest_O_Å": 2.561, "its_metals": "Ga at 1.61 Å (3 O), Zn at 1.95 Å (3 O)", "other_H_Å": 2.429, "Bader_charge_e": -0.45}, {"nearest_O_Å": 2.697, "its_metals": "In at 1.79 Å (4 O), In at 2.07 Å (5 O)", "other_H_Å": 2.429, "Bader_charge_e": -0.44}], "from_the_chosen_site_Å": 0.83, "film's_change": {"furthest_move": "O by 1.59 Å", "move_over_0.5_Å": "5 O, 2 Ga and 1 Zn", "bonds_broken": "1 In–O, 1 Ga–O and 2 Zn–O", "bonds_made": "1 In–O and 2 Zn–O"}, "H's_wavenumbers_cm⁻¹": [1751, 1618, 860, 725, 606, 530], "to_add_for_a_free_energy_eV": {"note": "Those two gases can't be in equilibrium together. In H₂, water sets a far lower potential for O, which wasn't calculated."}}], "those_methods_agree_on_it": false, "formation_energy_of_this_site's_vacancy_with_no_H,_before_any_settling_elsewhere,_by_charge_eV": {"+2": {"r²SCAN": 4.37, "HSE06": 4.64, "DD-PBE0": 5.94, "HISS": 5.52, "HSE06, relaxed": 4.7}, "0": {"r²SCAN": 3.96, "HSE06": 3.65, "DD-PBE0": 3.78, "HISS": 3.99, "HSE06, relaxed": 3.64}}, "energy_of_filling_it_from_H₂,_for_each_H,_with_electrons_at_the_conduction_edge_eV": {"from charge 0 to 0": {"r²SCAN": 0.08, "HSE06": 0.11, "DD-PBE0": 0.06, "HISS": 0.01, "HSE06, relaxed": 0.12}, "from charge +2 to 0": {"r²SCAN": -0.12, "HSE06": -0.38, "DD-PBE0": -1.02, "HISS": -0.76, "HSE06, relaxed": -0.41}}, "notes": ["Adding this defect and undoing it lowered the cell by 0.30 eV in r²SCAN, so the search began again from the lower cell, in which the chosen O may have moved, and all values are counted from that.", "At charge 0, the film doesn't go back once the defect is undone, but in r²SCAN stays 0.13 eV over where it began.", "A run of this site's repeat in the RPA or G₀W₀ failed, so what rests on it isn't given."], "note_on_the_runs": "A run of rough relaxations has up to four, with the time of all and the steps of the longest.", "run_times": ["rough r²SCAN relaxations of a search, in our DFT code, 88 runs (168 to 169 atoms): 57 to 1,236 s each on 8 vCPUs (AMD EPYC, Intel Xeon).", "relaxations with a learned potential, and not DFT, 6 runs (169 atoms): 3 to 7 s each on one shared H100.", "r²SCAN relaxation and single point, in our DFT code, 7 runs (168 to 169 atoms): 227 to 378 s each on 8 vCPUs (AMD EPYC, AMD EPYC 9755, Intel Xeon).", "rough r²SCAN relaxations of a search, in our DFT code, 9 runs (168 to 169 atoms): 132 to 1,767 s each on 4 vCPUs (AMD EPYC, Intel Xeon).", "single points in HSE06, DD-PBE0, HISS, with the search for lower states, in our DFT code, 2 runs (168 to 169 atoms): 49 to 54 s each on one H200.", "HSE06 relaxation and single point, in our DFT code, 2 runs (168 to 169 atoms): 28 to 29 s each on one H200.", "r²SCAN force constants by finite differences, in our DFT code, 3 runs (168 to 169 atoms): 226 to 875 s each on 8 vCPUs (AMD EPYC, Intel Xeon 6975P-C).", "single points in HSE06, DD-PBE0, HISS, with the search for lower states, in our DFT code (169 atoms): 62 s on one H100.", "HSE06 relaxation and single point, in our DFT code (169 atoms): 26 s on one H100.", "the molecule O₂ in each method, in our DFT code (2 atoms): 75 s on one H200.", "the molecule H₂ in each method, in our DFT code (2 atoms): 55 s on one H200.", "single point with r²SCAN, then GW, in our DFT code (168 atoms): 48 s on one H200.", "single point with r²SCAN, then the RPA, in our DFT code (169 atoms): 136 s on one H200.", "single points in r²SCAN, HSE06, DD-PBE0, HISS, with the search for lower states, in our DFT code (168 atoms): 138 s on one H200.", "single points in HSE06, with the search for lower states, in our DFT code (168 atoms): 43 s on one H200."]}